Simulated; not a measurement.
{"formula": "Ca2NiCuN", "space_group": "P4/mmm", "property": "magnetic ground state among collinear orders", "method": {"name": "r²SCAN", "program": "dft", "known_error": "On metals of V to Ni other than oxides and halides in our tests, it told rightly whether a magnet has a net moment or is an antiferromagnet in 82 of 96, made strong magnets' net moments 14% too large on average, and gave moments to 13 of 22 that have no magnetic order. Its competing phases and elements may have used any of our builds. Put on one zero, their energies agreed within 0.13 meV per atom in nine of ten, but about one magnetic run in fifty ended in another state."}, "notes": ["The moments are spins alone, and a site's is that within a sphere whose radius is about 0.4 of its atom's shortest bond.", "Plain r²SCAN's moments in the antiferromagnetic metals that we tested were about right where the measured ones are large, but 1 to 2 μB too high where those are about 2 μB or less. Plain r²SCAN also gives moments, small or large, to many metals that have no magnetic order."], "caution": "Some of these results are doubtful; see the notes after them.", "structure": {"cell": {"a": 4.935, "c": 3.576}, "sites": [["Ca", "2e", 0, 0.5, 0.5], ["Ni", "1a", 0, 0, 0], ["Cu", "1c", 0.5, 0.5, 0], ["N", "1b", 0, 0, 0.5]], "relaxed_in": "r²SCAN", "starting_structure": "a calculated one from the Alexandria database"}, "values": {"magnetic_order": "antiferromagnetic", "kind_of_order_is_decided_in_this_method": true, "net_moment_μB_per_formula_unit": 0.0, "site_moments_μB": {"Ni": [0.48, -0.48], "N": [0.17, -0.17]}, "list_of_orders": [{"order": "the ground state's order (spins opposed in all of the Ni–Ni pairs at 4.94 Å)", "energy_meV_per_magnetic_atom": -7.6}, {"order": "parallel spins (0.3 μB on Ni)", "energy_meV_per_magnetic_atom": 0}, {"order": "parallel spins (0.2 μB on Ni)", "energy_meV_per_magnetic_atom": 2.5}, {"order": "spins opposed in half of the Ni–Ni pairs at 4.94 Å", "energy_meV_per_magnetic_atom": 2.9}]}, "ground_state": {"method": "r²SCAN", "program": "dft", "energy_above_hull_meV_per_atom": 111}, "notes_on_the_results": {"notes": ["By their coarse meshes of k-points, the list's energies can be several meV off.", "Spins are parallel out to 3.58 Å, and opposed in all of the Ni–Ni pairs at 4.94 Å and in all at 6.09 Å. The spins form alternating (110) layers, 3.5 Å apart. The pairs that N bridges at over 140° are Ni–N–Ni at 3.58 Å (180°), all parallel. DFT often gives a metal weak moments that the real one lacks, so this one's may not be real.", "This is the lowest state found from eight collinear starts. The list's distances and energies, per Ni, are from rougher runs with fewer k-points, on the structure relaxed from parallel spins. With the two compared states relaxed and with the full k-points, this state lies 9.6 meV per Ni below parallel spins. The list leaves out the state without moments, which lies at +4.2."]}}